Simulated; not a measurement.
{"formula": "C16H16Cl2O2Sn", "space_group": "Cc", "property": "band gap", "method": {"name": "HSE06, without phonons or spin–orbit coupling, but for the values that name the coupling", "program": "dft", "known_error": "In our tests on crystals other than halides to which it gave 4 to 6 eV, HSE06 missed 14 measured band gaps by 0.4 eV on average, nearly always too narrow, and 28 edges of absorption by as much, either way."}, "notes": ["The change that spin–orbit coupling makes to the gap is from HSE06 made self-consistent with it.", "Coordinates of k are in the reciprocal axes of the conventional cell."], "values": {"band_gap_eV": 5.2, "gap_type": "direct", "valence_top_at": "zone-boundary point k = (0.5, 0.5, 0)", "conduction_bottom_at": "zone-boundary point k = (0.5, 0.5, 0)", "least_direct_gap_eV": 5.2, "band_gap_with_spin_orbit_eV": 5.2, "least_direct_gap_with_spin_orbit_eV": 5.2}, "structure": {"cell": {"a": 12.336, "b": 11.811, "c": 11.208, "beta": 92.93}, "sites": [["Sn", "4a", -0.0011, 0.0446, -0.001], ["H", "4a", 0.0022, 0.4672, 0.7009], ["H", "4a", 0.1018, 0.1293, 0.6934], ["H", "4a", 0.1491, 0.1864, 0.4002], ["H", "4a", 0.1459, 0.266, 0.9851], ["H", "4a", 0.1463, 0.4373, 0.859], ["H", "4a", 0.1842, 0.4861, 0.5888], ["H", "4a", 0.2311, 0.0639, 0.9069], ["H", "4a", 0.2559, 0.3683, 0.538], ["H", "4a", 0.2827, 0.2108, 0.7389], ["H", "4a", 0.2927, 0.4282, 0.678], ["H", "4a", 0.3136, 0.4449, 0.9391], ["H", "4a", 0.3575, 0.3944, 0.0808], ["H", "4a", 0.3561, 0.1745, 0.1682], ["H", "4a", 0.3591, 0.3501, 0.2882], ["H", "4a", 0.4114, 0.019, 0.4537], ["H", "4a", 0.4376, 0.1575, 0.6181], ["C", "4a", 0.0029, 0.1948, 0.8944], ["C", "4a", 0.0026, 0.3909, 0.7545], ["C", "4a", 0.0258, 0.136, 0.2654], ["C", "4a", 0.0836, 0.2255, 0.3458], ["C", "4a", 0.0834, 0.2768, 0.9141], ["C", "4a", 0.0837, 0.3738, 0.8435], ["C", "4a", 0.1535, 0.0258, 0.5476], ["C", "4a", 0.1692, 0.1035, 0.6411], ["C", "4a", 0.2418, 0.0048, 0.9809], ["C", "4a", 0.2715, 0.1498, 0.6669], ["C", "4a", 0.2652, 0.4484, 0.5863], ["C", "4a", 0.3438, 0.0419, 0.5068], ["C", "4a", 0.3435, 0.4713, 0.0283], ["C", "4a", 0.3586, 0.1196, 0.5995], ["C", "4a", 0.4208, 0.189, 0.2359], ["C", "4a", 0.4221, 0.2872, 0.3046], ["O", "4a", 0.0131, 0.1596, 0.1566], ["O", "4a", 0.4962, 0.4532, 0.8136], ["Cl", "4a", 0.1406, 0.3365, 0.263], ["Cl", "4a", 0.4891, 0.2206, 0.9467]], "relaxed_in": "r²SCAN+rVV10", "starting_structure": "a measured one from the Crystallography Open Database"}, "ground_state": {"method": "r²SCAN+rVV10", "program": "dft", "energy_above_hull_meV_per_atom": 239, "band_gap_eV": 4.27, "band_gap_with_spin_orbit_eV": 4.27, "magnetic_order": "none"}, "notes_on_the_results": {"notes": ["The valence bands are as high at the zone-boundary point k = (1, 0, 0), to within 0.01 eV.", "The conduction bands are as low at the zone-boundary point k = (0.5, 0.5, −0.5), to within 0.01 eV."]}, "run_times": {"this_property": ["HSE06 single point with band energies (74 atoms, 8 k-points, bands at 3 k-points): 53 s on 32 vCPUs (AMD EPYC).", "HSE06 single point with band energies (74 atoms, 4 k-points, bands at 3 k-points): 39 s on 16 vCPUs (AMD EPYC).", "HSE06+SOC single point with band energies (74 atoms, 4 k-points, bands at 3 k-points): 3.6 min on 32 vCPUs (AMD EPYC).", "Together these used 2.6 vCPU-hours."]}}